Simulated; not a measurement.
{"formula": "NaVO2F2", "space_group": "P2_1", "property": "point defect", "of": {"defect": "Mo on V's site"}, "method": {"name": "HSE06 supercell at one k-point, with the atoms held where r²SCAN left them after a search in PBEsol, and corrected for its size", "program": "VASP 6.6.1, with our DFT code for the band gap and the permittivities, and pydefect 0.10.1 for the correction"}, "notes": ["Charges from +1 to −1 were calculated, in a supercell of 72 atoms whose images lie 9.5 Å apart. There, at one mean-value k-point, away from Γ, VASP relaxed ten defect structures with PBEsol, and then, with r²SCAN, the best at each charge that the defect held. A relaxation stops, often at its first step in the second functional, once it is predicted to gain under 4 meV more in the first or 8 meV in the second, and that gain is counted. One that runs out of steps may have up to 50 meV left. The size correction (after Kumagai and Oba) uses a static permittivity of 6 to 23 by axis.", "Only the nearest neighbours are listed, so longer bonds may be left out.", "In such a compound of V, HSE06's gap may be too wide as well as too narrow, and the levels' depths err with it.", "The remaining notes are on the crystal's structure and ground state.", "In a chromate or an alkali metal's vanadate, the gap in r²SCAN can be too wide, as four were by 15 to 23% in our tests."], "caution": "Some of these results are doubtful; see the notes after them.", "values": {"host_band_gap_eV": 3.86, "stable_charges": [1, 0], "further_charges_may_be_stable": true, "transition_levels": [{"charges": "+1/0", "above_valence_band_eV": 2.67, "below_conduction_band_eV": 1.19}]}, "structure": {"cell": {"a": 6.38, "b": 3.532, "c": 7.151, "beta": 109.55}, "sites": [["Na", "2a", 0.1294, 0, 0.2143], ["V", "2a", 0.3638, 0.0394, 0.7854], ["O", "2a", 0.2162, 0.0427, 0.5582], ["O", "2a", 0.4065, 0.5116, 0.8598], ["F", "2a", 0.1237, 0.9988, 0.8873], ["F", "2a", 0.3587, 0.4985, 0.2423]], "relaxed_in": "r²SCAN", "starting_structure": "a measured one from the Crystallography Open Database"}, "ground_state": {"method": "r²SCAN", "program": "our DFT code", "energy_above_hull_meV_per_atom": 0, "magnetic_order": "none"}, "notes_on_the_results": {"notes": ["VASP then ran HSE06 on two of the defect's structures and on the perfect cell, with the atoms held. Those are the states that were stable in r²SCAN or might become so, with any other spin that lay lowest in PBEsol but that neither of the two could hold, and the hybrid hasn't tested any other charge. The valence-band top is the perfect cell's highest level, moved by r²SCAN's step from its k-point to the true top, and the gap of 3.9 eV is HSE06's by our DFT code.", "As the Fermi level rises through the gap, the defect's charge goes from +1 to 0. (+1/0) lies 2.67 eV above the valence-band top and 1.19 eV below the conduction-band bottom. No negative state was found to be stable in the gap (but no starting structure put a second electron into the first one's distortion).", "Counting from the valence-band top, the study from r²SCAN's energies, in the same gap, has (+1/0) at 2.70 eV. That study's energy at a charge of 0 isn't plain r²SCAN's, whose self-interaction tends to spread a carrier. The trapped electron's energy is taken from its orbital, as calculated in the same structure without that carrier.", "At a charge of +1, it has 3 O at 1.68 to 1.85 Å and 2 F at 1.93 to 1.98 Å, where V had 3 O at 1.58 to 1.93 Å and 2 F at 1.85 to 1.91 Å. At a charge of 0, with one unpaired electron and 64% of the atoms' spin on one V, it has 3 O at 1.67 to 1.85 Å and 2 F at 1.94 to 1.99 Å, where V had 3 O at 1.58 to 1.93 Å and 2 F at 1.85 to 1.91 Å.", "At a charge of 0, HSE06 leaves a force of 1.1 eV/Å, net of any in the perfect cell, on an atom, so that state might gain up to some tenths of an eV by relaxing. With self-interaction taken out, the study in r²SCAN traps an electron 1.16 eV from the conduction-band bottom, at a charge of 0. Methods can differ by half an eV or more on such a carrier, even on one structure.", "Where Mo has a partly filled d or f shell, its levels are less sure, since its structures and spins come from semilocal functionals, and a hybrid too can misplace such a shell. At a charge of −1 the extra electrons spread widely from each of the search's usual starting structures that settled in PBEsol, whose conduction band lies too low. So four distorted starting structures were relaxed again at a k-point where that band lies 0.07 eV higher. None gave a settled structure with those electrons localised in the gap. A DX centre isn't ruled out."], "on_the_method": {"known_error": "Twenty donors' levels were 0.13 eV from measured ones on average, but the eight deeper than 0.1 eV were 0.3 off and the worst 1.2."}}, "run_times": {"this_property": ["Our DFT code, r²SCAN single point (12 atoms, 60 k-points): 9 s on 4 vCPUs (AMD EPYC).", "Our DFT code, HSE06 single point with band energies (12 atoms, 60 k-points, bands at 4 k-points): 59 s on 16 vCPUs (AMD EPYC).", "Our DFT code, r²SCAN single point with band energies (12 atoms, 128 k-points, bands at 4 k-points): 13 s on 4 vCPUs (AMD EPYC).", "Our DFT code, r²SCAN DFPT Γ-point phonons, permittivity and Born charges with their ground state (12 atoms, 60 k-points, further k-points of its own for the field's response): 30 s on 16 vCPUs (AMD EPYC).", "pydefect, finite-size charge corrections, 18 runs: 2 to 5 s each on 4 vCPUs (AMD EPYC), summing to 57 s.", "Its runs, timed or not, include those on the perfect crystal, and the semilocal search for the defect's structures."]}}